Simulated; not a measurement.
{"formula": "Er2HfS5", "space_group": "Pnma", "property": "point defect", "of": {"defect": "interstitial S"}, "method": {"name": "r²SCAN supercell at one k-point, searched from several starting structures in PBEsol, corrected for its size, and set against HSE06's band edges", "program": "VASP 6.6.1, with our DFT code for the band edges and the permittivity, and pydefect 0.10.1 for the correction"}, "notes": ["Charges from +2 to −2 were calculated, in a supercell of 64 atoms whose images lie 10.5 Å apart. There, at one mean-value k-point, away from Γ, VASP relaxed 16 defect structures with PBEsol, and then, with r²SCAN, the best at each charge that the defect held. A relaxation stops, often at its first step in the second functional, once it is predicted to gain under 4 meV more in the first or 8 meV in the second, and that gain is counted. One that runs out of steps may have up to 50 meV left. The size correction (after Kumagai and Oba) uses a static permittivity of 16.8 to 19.1 by axis.", "Each charge's spin was chosen at a k-point that splits degenerate levels, and in PBEsol unless another came close there, so a higher one may be the true one. Only its likeliest places were calculated, so a lower one may have been missed. Only the nearest neighbours are listed, so longer bonds may be left out.", "The remaining notes are on the crystal's structure and ground state.", "Er is calculated as trivalent, with its 4f electrons held in the core, so their moment and levels are left out. Its PAW file is pslibrary's, regenerated with an added f projector that was set by agreement with VASP.", "The gap in r²SCAN is typically 20 to 30% too narrow, by our tests.", "The ground state's values with spin–orbit coupling are our DFT code's without it, plus the changes that VASP finds in r²SCAN, since our DFT code can't add it with our PAW files that hold 4f electrons in the core."], "values": {"host_band_gap_eV": 2.08, "stable_charges": [2, 0, -2], "further_charges_may_be_stable": true, "transition_levels": [{"charges": "+2/0", "above_valence_band_eV": 0.57, "below_conduction_band_eV": 1.5}, {"charges": "0/-2", "above_valence_band_eV": 1.93, "below_conduction_band_eV": 0.15}], "formation_energy_with_fermi_level_at_valence_band_top_eV": {"+2": 1.05, "+1": 1.91, "0": 2.19, "-2": 6.04}, "formation_energy_with_fermi_level_in_mid_gap_eV": 2.19, "growth_for_these_energies": {"favours_the_defect": "most", "chemical_potentials_from_elements_at_0_K_eV": {"S": -0.07}, "in_equilibrium_with": ["the phases into which the crystal would decompose, in its place", "solid HfS₂ from the Materials Project", "solid HfS₃ from the Materials Project"]}, "opposite_growth": {"chemical_potentials_from_elements_at_0_K_eV": {"S": -1.93}, "in_equilibrium_with": ["the phases into which the crystal would decompose, in its place", "solid Er₂S₃ (structure by analogy)", "solid HfS₂ from the Materials Project", "solid ErHf₄S₈ (structure by analogy)"], "adds_to_formation_energy_eV": 1.85}}, "structure": {"cell": {"a": 11.498, "b": 7.657, "c": 7.207}, "sites": [["Er", "8d", 0.1793, 0.003, 0.0191], ["Hf", "4c", 0.4951, 0.25, 0.0757], ["S", "4c", 0.2078, 0.25, 0.3081], ["S", "4c", 0.3193, 0.25, 0.8299], ["S", "4c", 0.497, 0.25, 0.4485], ["S", "8d", 0.0956, 0.036, 0.6598]], "relaxed_in": "r²SCAN", "starting_structure": "a calculated one from the Materials Project"}, "ground_state": {"method": "r²SCAN", "program": "our DFT code", "energy_above_hull_meV_per_atom": 25, "magnetic_order_without_4f_moments": "none"}, "notes_on_the_results": {"notes": ["Aligned by the mean electrostatic potential, HSE06's valence-band top lies 0.35 eV below r²SCAN's, and its conduction-band bottom 0.12 eV above r²SCAN's, whose gap is 1.60 eV with the supercell's settings. These values leave out spin–orbit coupling, which narrows the ground state's gap by 0.05 eV. The 4f electrons of Er are held in the core, so any band edge, level or trapping that they would bring is left out. Unless it is said below, a deep level stays put while those edges move, so its depth changes by that edge's shift.", "The level (+2/0) takes more than one electron at once (negative U), and there the charge +1 lies 0.30 eV higher. The level (0/−2) is where those two charges cross, but the charge −1 may be stable between them, since the search for a trapped hole found only one that has at most a quarter of its orbital on any one atom, and whose depth this method can't give. Such a carrier can still be a small polaron that one atom shares with its neighbours. By r²SCAN or r²SCAN+rVV10, with the self-interaction taken out, most that we examined had over two thirds of their orbital on seven atoms. The charge of 0 may not be stable at all, since the state at a charge of −1 may lie lower.", "At a charge of −2, it has 2 Hf at 2.52 Å, 2 Er at 2.52 to 2.66 Å and 4 S at 2.58 to 2.81 Å. At a charge of 0, it has 1 S at 2.03 Å, and one S atom has moved 1.0 Å away from it. At a charge of +2, it has 3 S at 2.09 to 2.51 Å, and 2 S atoms have moved 0.6 to 0.7 Å off their sites.", "These energies put the crystal 25 meV per atom above its competing phases of other formulas, which is within the functional's error, so it is taken as level with them, which narrows the chemical potentials' range or fixes them. From its element at 0 K, whatever else that would form, it costs 0.07 eV less.", "At a charge of +2 the defect can capture an electron from the conduction-band bottom, which frees 1.21 eV. Its luminescence isn't settled, since with the atoms held the charge of +1 didn't stay on the defect, so these numbers are only for information. The atoms then move, by 8.2 amu^½ Å in mass-weighted distance, and give 0.97 eV to phonons, so the emission peaks at 0.24 eV. Of that relaxation, 0.09 eV is the correction for the cell's size, mostly for the ions' polarisation beyond it. The motion and its forces are only those within the cell. By the forces that set off that motion, the phonons' mean energy is 10 meV, and so the Huang–Rhys factor is 92. That makes the band 0.24 eV wide at half its height in the cold, and 0.53 eV at 300 K. The two states' parabolas cross 0.02 eV up, which is the classical barrier to capture without light. Any error in HSE06's gap passes into these energies. This capture is at the level (+2/+1), 0.87 eV above the valence-band top and 1.21 eV below the conduction-band bottom. That isn't among the levels above, since the state at a charge of +1 misses being stable by 0.30 eV where it comes nearest. In that state, with one unpaired electron and 59% of the atoms' spin on two S, it has 1 S at 2.03 Å, and one S atom has moved 0.9 Å away from it.", "These further numbers aren't settled. A state at a charge of −1 isn't counted, since a carrier might trap itself more deeply. If it is counted, then by r²SCAN's own states, at +2, +1, 0, −1 and −2, the metastable (−1/−2) lies 0.79 eV below the conduction-band bottom. At a charge of −1 the search for a trapped hole found one that is bound by 1.21 eV, but only 20% of it lies on its leading atom. The distortion that traps the hole costs 0.69 eV, so that its light would peak at 0.17 eV."], "on_the_method": {"known_error": "This sort of defect wasn't checked systematically, but donors' levels deeper than 0.1 eV were 0.4 eV from measured ones on average, and anion vacancies' 0.6 eV; formation energies were 0.5 eV off for Schottky and Frenkel pairs, nearly all in halides, and a like calculation of neutral oxygen vacancies was 0.8 eV off."}}, "run_times": {"this_property": ["Our DFT code, r²SCAN single point (32 atoms, 18 k-points): 33 s on 4 vCPUs (Intel Xeon).", "Our DFT code, HSE06 single point (32 atoms, 18 k-points): 3.0 min on 32 vCPUs (Intel Xeon).", "Our DFT code, r²SCAN single point with band energies (32 atoms, 32 k-points, bands at 4 k-points): 16 s on 16 vCPUs (AMD EPYC).", "Our DFT code, r²SCAN DFPT Γ-point phonons, permittivity and Born charges with their ground state (32 atoms, 24 k-points, 144-point k-mesh for the field's response in a reduced basis): 31 min on 16 vCPUs (AMD EPYC).", "pydefect, finite-size charge corrections, 26 runs: 2 to 6 s each on 4 vCPUs, summing to 80 s.", "Its runs, timed or not, include those on the perfect crystal, and any on an element, but not those behind its hull of competing phases."]}}